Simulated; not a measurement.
{"subject": "A step of wet etching: the Ge–O bond of Ge(OH)₃–OGe(OH)₃, attacked in water by F⁻, with 2 further water molecules", "context": "The cluster is a free molecule that stands for one site of GeO₂, with no lattice to hold it. The etchant is met in ammonium fluoride and buffered HF. Clusters and etchants are crossed systematically, so this needn't be a workable etch, and one step's rate isn't a film's etch rate.", "cluster_smiles": "[OH][Ge]([OH])([OH])[O:2][Ge:1]([OH])([OH])[OH]", "etchant_smiles": "[F-:3]", "numbered_atoms": "1 is the centre, 2 leaves it, and 3 or an atom like it attacks. Protons on N, O, S and halogens are free to move, so the names are of the starting forms.", "total_charge": -1, "method": {"search": "A learned potential (OrbMol-v2), with a correction for the solvent that we fitted to DFT, searched at random for the complexes, intermediates and saddles, with protons passing directly or by way of the other molecules. It kept only paths on which the named etchant breaks the named bond, though a water may bind the centre too, and which leave the cluster's other bonds whole. So an attack by another of the molecules, on another bond or on a capping group may be faster. Most of that search ran on a quicker network that we taught to copy the potential, which then refined the lowest. All structures are closed shells, so no path by way of radicals, or of the solid's own electrons and holes, was searched.", "structures_and_vibrations": "B3LYP-D4 in PySCF, in a C-PCM continuum of water with SMD's radii (but at least 2 Å for metals), then converged the lowest candidates, followed each saddle downhill to both its ends by relaxations in short steps, and gave the vibrations, by differences of its forces. Its basis is def2-SVP on H to F, and def2-TZVP on heavier atoms without the main groups' f functions, with diffuse functions on N, chalcogens and halogens. Every structure, vibration and energy here is from DFT or beyond. ", "energies": "Final energies are single points by PySCF, in the def2-TZVPD basis with density fitting, in SMD's continuum of water at 25 °C, with SMD18's radii for Br and I and at least 2 Å for each metal. Elements past Kr have def2's scalar-relativistic core potentials, and there is no other relativity, no spin–orbit coupling and no counterpoise correction. The second continuum is C-PCM, with 1.2 times the van der Waals radii (1.32 Å for H, and at least 2.4 Å for metals) and no surface tensions. The values in a vacuum are on the same structures. There most ions with two or more negative charges don't bind their last electrons, which only the basis holds in. CCSD(T) is a composite estimate of its basis limit in a vacuum, with ωB97M-V's solvation energy added: Hartree–Fock in quadruple zeta, MP2's correlation extrapolated from triple and quadruple zeta (both by PySCF), and Psi4's DLPNO-CCSD(T) less its local MP2 in triple zeta, with its normal cut-offs, but for a tight one on pairs and looser ones on triples. The bases are jun-cc-pV(n+d)Z for H, B to F and Al to Cl, cc-pwCVnZ for the d block, and aug-cc-pwCVnZ less its highest diffuse shell for the heavier p block, with core potentials from Cu on. The d block's outer cores and the heavier p block's d shells are correlated, and other cores are frozen. On 14 small reactions of ours, the local approximation was 0.014 eV (0.6% of their mean size) from canonical CCSD(T) on average, and at most 0.04 eV (3%), and bound every complex a little too weakly.", "charges_and_bond_orders": "Charges, Wiberg's bond orders (both in intrinsic atomic orbitals) and frontier levels are ωB97M-V's in SMD. Atoms are numbered by their lines in that point's own structure, and angles are in degrees.", "free_energies": "A free energy adds to each method's energy the zero-point and thermal terms of a rigid rotor and harmonic oscillator, with Grimme's free-rotor entropy for soft modes, at 1 mol/L. Each state is the lowest arrangement that was found for it, with no symmetry number or entropy of conformers, so values are for one bond. Changes of conformer and of hydrogen bonds, the moves of protons away from an intermediate's centre or within the reactants' and products' complexes, and a metal's uptake of water are all taken to be fast.", "barriers_and_rates": "The barrier is the largest rise in free energy along the path, from the separate reactants, their complex, or any intermediate that is reached before that rise's top. B3LYP-D4, with estimated thermal terms, judges which minima off the path are so reached. But where such a minimum seemed deep enough to raise the barrier, and its way in lay within about 30 kJ/mol of that top, ωB97M-V at 25 °C settles it for all methods. Every method's barrier is along the path that is lowest by ωB97M-V, which needn't be its own lowest. Rates are Eyring's, with no tunnelling or recrossing. The continuum is that of pure water at 25 °C at every temperature, which is a rough stand-in for a hot or concentrated bath, and its own entropy is counted in the energy. Bringing molecules together costs a gas's entropy here, so a barrier from the separate reactants probably grows too fast with temperature, by roughly 15 kJ/mol in 100 K, and these rates give no reliable activation energy."}, "known_errors": "These calculations missed their check against measurements, in every method. On 31 measured rates of molecules in water, ωB97M-V's barriers are 13 kJ/mol (17%) off on average, which is over a hundredfold in rate. It orders 49 of 53 clearly different pairs of molecules' rates rightly, but its differences are about as far off as the measured ones are large. Against 19 etch rates of Si, Ge and their compounds, each taken as one site's barrier, it's 27 kJ/mol (30%) off, and orders only 16 of 21 clear pairs rightly, so it doesn't predict selectivities. Its 22 activation energies are 30 kJ/mol (51%) too low on average. No molecule tested an oxidation, fluoride's attack on Si, or any bond of Si or Ge but Si–O, and nothing tested HfO₂, ZrO₂, a low-k film or any III–V compound but AlN. In our own tests, three new searches in place of the one, with an earlier and less thorough way of following them up, moved 102 barriers by 4 kJ/mol (6%) on average, 13 of them by over 10, and by at most 26. Converging and vibrating the structures again in a triple-zeta basis on every atom moved 21 smaller cases' barriers by 1.2 kJ/mol (1.4%) on average, and by at most 4. The forces leave out the grid's response. Adding it, on a finer grid, moved 34 structures' free energies by 0.3 kJ/mol on average (0.4% of a typical barrier), and by at most 3.", "separate_reactants": {"about": "The zero of every level is the cluster alone at 1 mol/L, and the etchant together with its waters at 1 mol/L, each in the continuum.", "cluster": {"centre": "Ge6", "centre's_charge": 1.8, "centre's_neighbours": [{"atoms": "Ge6–O5", "group": "O(Ge), which leaves", "length_ang": 1.78, "bond_order": 0.73, "charge": -0.94, "hydrogen_bonds_accepted": 0}, {"atoms": "Ge6–O7", "group": "OH", "length_ang": 1.769, "bond_order": 0.79, "charge": -0.87, "hydrogen_bonds_accepted": 0, "angle_from_the_leaving_atom": 110}, {"atoms": "Ge6–O8", "group": "OH", "length_ang": 1.774, "bond_order": 0.78, "charge": -0.88, "hydrogen_bonds_accepted": 0, "angle_from_the_leaving_atom": 110}, {"atoms": "Ge6–O9", "group": "OH", "length_ang": 1.768, "bond_order": 0.79, "charge": -0.87, "hydrogen_bonds_accepted": 0, "angle_from_the_leaving_atom": 111}], "highest_filled_eV": -11.494, "lowest_empty_eV": 0.254}, "etchant_with_its_waters": {"molecules": "F⁻ + 2 H₂O", "highest_filled_eV": -10.877, "imaginary_modes_counted_as_real_per_cm": ["32i"]}}, "mechanism": "associative: the centre takes a new group, and the bond breaks afterwards", "lowest_path_found": [{"point": "the reactants' complex", "molecules": "Ge₂H₆O₇ + F⁻ + 2 H₂O", "free_energy_at_25_C_kJ_per_mol": {"ωB97M-V": -11.2, "PBE0-D3(BJ)": -15.9, "r²SCAN-D4": -24.2, "LC-ωPBE-D3(BJ)": -6.0, "ωB97M-V in C-PCM": -18.5}, "energy_without_thermal_terms_by_ωB97M-V_kJ_per_mol": -88.0, "centre": "Ge6", "centre's_charge": 1.77, "centre's_neighbours": [{"atoms": "Ge6–O5", "group": "O(Ge), which leaves", "length_ang": 1.784, "bond_order": 0.72, "charge": -0.95, "hydrogen_bonds_accepted": 0}, {"atoms": "Ge6–O7", "group": "OH", "length_ang": 1.768, "bond_order": 0.8, "charge": -0.86, "hydrogen_bonds_accepted": 0, "angle_from_the_leaving_atom": 108}, {"atoms": "Ge6–O8", "group": "OH", "length_ang": 1.782, "bond_order": 0.75, "charge": -0.87, "hydrogen_bonds_accepted": 1, "angle_from_the_leaving_atom": 109}, {"atoms": "Ge6–O9", "group": "OH", "length_ang": 1.761, "bond_order": 0.82, "charge": -0.9, "hydrogen_bonds_accepted": 0, "angle_from_the_leaving_atom": 111}]}, {"point": "saddle 1", "what": "Between the two ends of its descents, Ge6–F10 forms.", "unstable_mode_per_cm": "134i", "that_mode_mostly_changes": ["Ge6–F10"], "free_energy_at_25_C_kJ_per_mol": {"ωB97M-V": 1.0, "PBE0-D3(BJ)": 3.9, "r²SCAN-D4": -8.2, "LC-ωPBE-D3(BJ)": 10.5, "ωB97M-V in C-PCM": -9.9}, "energy_without_thermal_terms_by_ωB97M-V_kJ_per_mol": -73.6, "centre": "Ge6", "centre's_charge": 1.75, "centre's_neighbours": [{"atoms": "Ge6–O5", "group": "O(Ge), which leaves", "length_ang": 1.784, "bond_order": 0.72, "charge": -0.95, "hydrogen_bonds_accepted": 0}, {"atoms": "Ge6–O7", "group": "OH", "length_ang": 1.803, "bond_order": 0.71, "charge": -0.9, "hydrogen_bonds_accepted": 0, "angle_from_the_leaving_atom": 103}, {"atoms": "Ge6–O8", "group": "OH", "length_ang": 1.772, "bond_order": 0.8, "charge": -0.88, "hydrogen_bonds_accepted": 0, "angle_from_the_leaving_atom": 113}, {"atoms": "Ge6–O9", "group": "OH", "length_ang": 1.792, "bond_order": 0.73, "charge": -0.84, "hydrogen_bonds_accepted": 1, "angle_from_the_leaving_atom": 117}, {"atoms": "Ge6–F10", "group": "F", "length_ang": 2.391, "bond_order": 0.17, "charge": -0.66, "hydrogen_bonds_accepted": 2, "angle_from_the_leaving_atom": 84}]}, {"point": "intermediate 1", "what": "an adduct", "molecules": "Ge₂H₆O₇F⁻ + 2 H₂O", "free_energy_at_25_C_kJ_per_mol": {"ωB97M-V": -20.1, "PBE0-D3(BJ)": -14.2, "r²SCAN-D4": -28.7, "LC-ωPBE-D3(BJ)": -9.1, "ωB97M-V in C-PCM": -33.6}, "energy_without_thermal_terms_by_ωB97M-V_kJ_per_mol": -101.0, "centre": "Ge6", "centre's_charge": 1.76, "centre's_neighbours": [{"atoms": "Ge6–O5", "group": "O(Ge), which leaves", "length_ang": 1.887, "bond_order": 0.55, "charge": -0.95, "hydrogen_bonds_accepted": 1}, {"atoms": "Ge6–O7", "group": "OH", "length_ang": 1.801, "bond_order": 0.73, "charge": -0.88, "hydrogen_bonds_accepted": 0, "angle_from_the_leaving_atom": 91}, {"atoms": "Ge6–O8", "group": "OH", "length_ang": 1.818, "bond_order": 0.69, "charge": -0.86, "hydrogen_bonds_accepted": 1, "angle_from_the_leaving_atom": 91}, {"atoms": "Ge6–O9", "group": "OH", "length_ang": 1.814, "bond_order": 0.69, "charge": -0.85, "hydrogen_bonds_accepted": 1, "angle_from_the_leaving_atom": 91}, {"atoms": "Ge6–F10", "group": "F", "length_ang": 1.872, "bond_order": 0.48, "charge": -0.66, "hydrogen_bonds_accepted": 0, "angle_from_the_leaving_atom": 179}]}, {"point": "saddle 2", "what": "Between the two ends of its descents, Ge6–O5 breaks.", "unstable_mode_per_cm": "97i", "that_mode_mostly_changes": ["O5–Ge6"], "free_energy_at_25_C_kJ_per_mol": {"ωB97M-V": 37.5, "PBE0-D3(BJ)": 37.1, "r²SCAN-D4": 23.9, "LC-ωPBE-D3(BJ)": 48.3, "ωB97M-V in C-PCM": 24.7}, "energy_without_thermal_terms_by_ωB97M-V_kJ_per_mol": -40.4, "centre": "Ge6", "centre's_charge": 1.8, "centre's_neighbours": [{"atoms": "Ge6–O5", "group": "O(Ge), which leaves", "length_ang": 2.681, "bond_order": 0.12, "charge": -1.01, "hydrogen_bonds_accepted": 2}, {"atoms": "Ge6–O7", "group": "OH", "length_ang": 1.771, "bond_order": 0.79, "charge": -0.88, "hydrogen_bonds_accepted": 0, "angle_from_the_leaving_atom": 69}, {"atoms": "Ge6–O8", "group": "OH", "length_ang": 1.762, "bond_order": 0.81, "charge": -0.89, "hydrogen_bonds_accepted": 0, "angle_from_the_leaving_atom": 87}, {"atoms": "Ge6–O9", "group": "OH", "length_ang": 1.772, "bond_order": 0.77, "charge": -0.87, "hydrogen_bonds_accepted": 1, "angle_from_the_leaving_atom": 86}, {"atoms": "Ge6–F10", "group": "F", "length_ang": 1.783, "bond_order": 0.58, "charge": -0.6, "hydrogen_bonds_accepted": 0, "angle_from_the_leaving_atom": 167}]}, {"point": "the products' complex", "molecules": "GeH₄O₄F⁻ + GeH₄O₄ + H₂O", "free_energy_at_25_C_kJ_per_mol": {"ωB97M-V": -18.2, "PBE0-D3(BJ)": -15.5, "r²SCAN-D4": -28.2, "LC-ωPBE-D3(BJ)": -9.4, "ωB97M-V in C-PCM": -31.6}, "energy_without_thermal_terms_by_ωB97M-V_kJ_per_mol": -92.7, "centre": "Ge6", "centre's_charge": 1.76, "centre's_neighbours": [{"atoms": "Ge6–O5", "group": "OH(Ge), which leaves", "length_ang": 5.065, "bond_order": 0, "charge": -0.91, "hydrogen_bonds_accepted": 0}, {"atoms": "Ge6–O7", "group": "OH", "length_ang": 1.859, "bond_order": 0.6, "charge": -0.87, "hydrogen_bonds_accepted": 1}, {"atoms": "Ge6–O8", "group": "OH", "length_ang": 1.817, "bond_order": 0.68, "charge": -0.85, "hydrogen_bonds_accepted": 1}, {"atoms": "Ge6–O9", "group": "OH", "length_ang": 1.806, "bond_order": 0.72, "charge": -0.89, "hydrogen_bonds_accepted": 0}, {"atoms": "Ge6–F10", "group": "F", "length_ang": 1.896, "bond_order": 0.46, "charge": -0.66, "hydrogen_bonds_accepted": 0}, {"atoms": "Ge6–O11", "group": "OH", "length_ang": 1.815, "bond_order": 0.68, "charge": -0.85, "hydrogen_bonds_accepted": 1}]}], "barrier": {"at_25_C_kJ_per_mol": {"ωB97M-V": 57.6, "PBE0-D3(BJ)": 53.0, "r²SCAN-D4": 52.6, "LC-ωPBE-D3(BJ)": 57.4, "ωB97M-V in C-PCM": 58.2}, "range_over_the_methods_kJ_per_mol": 5.6, "that_range_as_percent_of_ωB97M-V's_barrier": 10, "by_ωB97M-V_it_runs": "from intermediate 1 to saddle 2", "its_parts_by_ωB97M-V_kJ_per_mol": {"energy_in_a_vacuum": 64.9, "the_continuum": -4.3, "zero_point_energy": -3.5, "thermal_enthalpy": -1.5, "minus_T_times_entropy": 2.1}, "the_same_rise_by_the_structures'_B3LYP-D4_kJ_per_mol": 46.3}, "rates": [{"celsius": 25, "barrier_by_ωB97M-V_kJ_per_mol": 57.6, "log10_of_the_rate_per_second_with_1_mol_per_L_of_etchant": {"ωB97M-V": 2.7, "PBE0-D3(BJ)": 3.5, "r²SCAN-D4": 3.6, "LC-ωPBE-D3(BJ)": 2.7, "ωB97M-V in C-PCM": 2.6}, "log10_of_the_dilute_rate_constant_from_the_separate_reactants_by_ωB97M-V_L_per_mol_s": 6.2}, {"celsius": 80, "barrier_by_ωB97M-V_kJ_per_mol": 58.1, "log10_of_the_rate_per_second_with_1_mol_per_L_of_etchant": {"ωB97M-V": 4.3, "PBE0-D3(BJ)": 4.9, "r²SCAN-D4": 5.0, "LC-ωPBE-D3(BJ)": 3.9, "ωB97M-V in C-PCM": 4.2}}], "net_reaction": {"about": "That bond's reaction with the neutral reagent, between separate molecules in the continuum with no explicit water, each at 1 mol/L but for water, which is pure. Against eight measured equilibria, ωB97M-V's net reactions are 28 kJ/mol (109%) too favourable for the four in which HF replaces a borate's OH, and 6 (47%) off on average for the rest. Against the NBS tables (Wagman et al., J. Phys. Chem. Ref. Data 11, Suppl. 2, 1982), ωB97M-V in SMD hydrates a lone HF 14 kJ/mol (43%) too weakly, and a water 4 kJ/mol (16%) too strongly, which by itself makes the side with HF too high.", "smiles": "F + [OH][Ge]([OH])([OH])[O][Ge]([OH])([OH])[OH] >> [OH][Ge]([OH])([OH])[F] + [OH][Ge]([OH])([OH])[OH]", "free_energy_at_25_C_kJ_per_mol": {"ωB97M-V": -29.3, "PBE0-D3(BJ)": -27.7, "r²SCAN-D4": -31.4, "LC-ωPBE-D3(BJ)": -28.6, "CCSD(T)": -25.0, "ωB97M-V in C-PCM": -22.6}, "energy_without_thermal_terms_by_ωB97M-V_kJ_per_mol": -16.0}, "other_saddles_or_held_points": {"about": "These are the structures' own B3LYP-D4 energies, with no thermal terms, above the reactants' complex. None is on the paths above.", "list": [{"between": ["intermediate 1", "an adduct"], "is_a_saddle": true, "energy_kJ_per_mol": 54.1, "changing_bonds_ang": ["Ge–O 2.70"]}, {"between": ["intermediate 1", "an adduct"], "is_a_saddle": true, "energy_kJ_per_mol": 66.7, "changing_bonds_ang": ["O–H 1.50", "O–H 1.33", "O–H 1.11", "O–H 1.05", "O–H 1.04", "O–H 1.46"]}, {"between": ["the products' complex", "an adduct"], "is_a_saddle": true, "energy_kJ_per_mol": 70.2, "changing_bonds_ang": ["O–Ge 2.65"]}, {"between": ["the products' complex", "an adduct"], "is_a_saddle": true, "energy_kJ_per_mol": 79.3, "changing_bonds_ang": ["O–Ge 2.02", "O–H 1.30", "O–H 1.38", "O–H 1.09", "O–H 1.13"]}, {"between": ["an adduct", "an adduct"], "is_a_saddle": true, "energy_kJ_per_mol": 81.9, "changing_bonds_ang": ["O–H 1.20", "O–H 1.24"]}]}, "starts_in_the_search": 9846, "series": ["Ge–OGe(OH)₃, with OH or F on the centre, in which what changes is the number of F groups on the centre", "Ge(OH)₃ bound to a bridge or a halogen, in which what changes is the group that leaves", "M(OH)₃–OM(OH)₃, in which what changes is the element M", "Ge(OH)₃–OGe(OH)₃ with each etchant"], "structures_ang": {"the separate cluster": ["O -1.713 0.677 0.645", "Ge -0.489 -0.357 1.429", "O 0.066 0.239 2.997", "O -1.063 -1.975 1.843", "O 0.837 -0.387 0.258", "Ge 0.955 0.186 -1.424", "O 2.352 1.255 -1.607", "O -0.570 0.955 -1.904", "O 1.410 -1.136 -2.508", "H -2.595 0.633 1.051", "H 0.411 1.146 2.950", "H -1.401 -2.460 1.071", "H 2.268 2.072 -1.087", "H -1.192 0.974 -1.143", "H 0.725 -1.821 -2.571"], "the reactants' complex": ["O -1.998 0.103 0.669", "Ge -1.431 -0.913 -0.675", "O -2.679 -1.173 -1.910", "O -1.068 -2.534 -0.100", "O -0.032 -0.136 -1.459", "Ge 1.589 0.261 -0.829", "O 2.502 1.075 -2.106", "O 1.419 1.351 0.571", "O 2.506 -1.194 -0.453", "F 1.100 -2.470 1.268", "O -1.058 2.639 0.440", "O 0.319 -0.251 2.454", "H -1.746 1.058 0.543", "H -3.086 -0.344 -2.209", "H -0.224 -2.552 0.452", "H 2.084 1.899 -2.404", "H 1.080 0.823 1.352", "H 2.007 -1.748 0.228", "H -0.122 2.334 0.423", "H -1.206 3.046 -0.427", "H 0.627 -1.122 2.085", "H -0.582 -0.151 2.088"], "saddle 1": ["O 2.761 -2.041 0.972", "Ge 1.206 -1.191 1.075", "O 1.352 0.327 1.977", "O 0.190 -2.391 1.877", "O 0.631 -0.823 -0.567", "Ge -0.736 0.160 -1.156", "O -1.724 -1.031 -2.080", "O -0.282 1.287 -2.445", "O -2.029 0.535 0.027", "F 0.175 1.841 0.280", "O 1.513 3.195 -1.449", "O -2.410 -1.623 1.729", "H 3.483 -1.465 0.675", "H 0.930 1.038 1.410", "H -0.773 -2.140 1.841", "H -1.235 -1.407 -2.828", "H 0.381 1.964 -2.173", "H -1.679 1.251 0.588", "H 2.429 2.882 -1.484", "H 1.119 2.763 -0.644", "H -2.352 -0.854 1.114", "H -2.950 -2.277 1.261"], "intermediate 1": ["O -1.049 2.076 -2.414", "Ge -0.027 0.785 -1.727", "O -0.603 -0.661 -2.567", "O 1.682 1.102 -2.121", "O -0.230 0.686 0.021", "Ge 1.047 0.189 1.318", "O -0.003 0.799 2.648", "O 2.295 1.261 0.545", "O 0.961 -1.545 0.794", "F 2.303 -0.290 2.622", "O -2.707 -0.389 0.564", "O -1.202 -2.471 -0.618", "H -0.733 2.962 -2.171", "H -0.826 -1.382 -1.916", "H 2.158 1.212 -1.263", "H -0.811 1.183 2.271", "H 3.151 1.151 0.987", "H 1.530 -2.096 1.354", "H -2.798 -0.475 1.524", "H -1.842 0.072 0.432", "H -0.400 -2.252 -0.086", "H -1.894 -1.916 -0.198"], "saddle 2": ["O -0.997 0.682 -2.050", "Ge -1.743 0.299 -0.441", "O -3.483 -0.044 -0.702", "O -1.858 1.809 0.514", "O -0.785 -0.929 0.289", "Ge 1.147 -0.046 1.923", "O -0.216 -0.709 2.838", "O 2.245 -1.121 1.061", "O 0.883 1.546 1.191", "F 2.199 0.373 3.300", "O 1.014 -2.133 -1.127", "O 1.545 1.541 -1.416", "H -1.510 1.338 -2.549", "H -3.620 -0.852 -1.220", "H -0.971 1.960 0.906", "H -0.829 -0.975 2.109", "H 1.855 -1.532 0.242", "H 1.186 1.565 0.238", "H 0.881 -3.091 -1.078", "H 0.210 -1.722 -0.669", "H 0.678 1.223 -1.767", "H 2.168 0.819 -1.593"], "the products' complex": ["O 2.231 0.787 -0.035", "Ge 1.968 -0.169 -1.508", "O 0.459 0.292 -2.311", "O 3.334 0.080 -2.621", "O 2.090 -1.907 -1.198", "Ge -1.389 0.882 1.204", "O -1.560 0.560 -0.618", "O -0.028 2.027 0.833", "O -3.090 1.473 1.346", "F -1.129 1.260 3.044", "O -1.032 -0.862 1.560", "O -0.188 -2.832 -0.087", "H 1.403 1.246 0.265", "H -0.872 -2.942 -0.765", "H 3.499 1.020 -2.798", "H -2.230 -0.116 -0.798", "H 0.254 2.457 1.656", "H -3.272 1.716 2.267", "H -0.524 -2.108 0.502", "H -0.298 0.392 -1.658", "H 1.254 -2.263 -0.790", "H -0.882 -0.995 2.509"]}, "run_times": ["search by a learned potential (OrbMol-v2) plus a model of solvation, 2 runs (15 to 22 atoms): 130 to 1,233 s each on 16 vCPUs (AMD EPYC, Intel Xeon).", "convergence of saddles, with the descents to their ends, by B3LYP-D4 in C-PCM water, in PySCF, 10 runs (22 atoms): 400 to 801 s each on 8 vCPUs (AMD EPYC, Intel Xeon).", "relaxation of the lowest candidates by B3LYP-D4 in C-PCM water, in PySCF, 4 runs (15 to 22 atoms): 366 to 384 s each on 8 vCPUs (AMD EPYC, Intel Xeon).", "vibrations by B3LYP-D4 in C-PCM water, in PySCF, 6 runs (15 to 22 atoms): 256 to 982 s each on 16 vCPUs (AMD EPYC, Intel Xeon).", "def2-TZVPD single points in PySCF, in four functionals in SMD water, and in ωB97M-V also in C-PCM and a vacuum, 15 runs (2 to 22 atoms): 11 to 1,467 s each on 4 vCPUs (AMD EPYC, Intel Xeon).", "search by a learned potential (OrbMol-v2) plus a model of solvation, 4 runs (2 to 9 atoms): 11 to 398 s each on 4 vCPUs (AMD EPYC, Intel Xeon).", "relaxation of the lowest candidates by B3LYP-D4 in C-PCM water, in PySCF, 4 runs (2 to 9 atoms): 12 to 87 s each on 4 vCPUs (AMD EPYC, Intel Xeon).", "vibrations by B3LYP-D4 in C-PCM water, in PySCF, 4 runs (2 to 9 atoms): 7 to 126 s each on 4 vCPUs (AMD EPYC)."]}